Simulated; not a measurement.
{"formula": "Pd14CuBi", "space_group": "Amm2", "property": "magnetic ground state among collinear orders", "method": {"name": "r²SCAN", "program": "dft", "known_error": "On metals with no moment on V to Ni or in an f shell in our tests, it told rightly whether a magnet has a net moment or is an antiferromagnet in 4 of 7, gave moments to 7 of 18 that have no magnetic order, and made weak magnets' moments several times too large. Its competing phases and elements may have used any of our builds. Put on one zero, their energies agreed within 0.13 meV per atom in nine of ten, but about one magnetic run in fifty ended in another state."}, "notes": ["The moments are spins alone, and a site's is that within a sphere whose radius is about 0.4 of its atom's shortest bond.", "A label such as Pd1 counts that element's sites, in the structure's order.", "The values with spin–orbit coupling rest on a further run, with no atom moved and the spins started along c. All the others leave it out."], "caution": "Some of these results are doubtful; see the notes after them.", "values": {"magnetic_order": "ferromagnetic", "kind_of_order_is_decided_in_this_method": false, "net_moment_μB_per_formula_unit": 2.56, "magnetisation_T": 0.12, "site_moments_μB": {"Pd1": 0.31, "Pd2": 0.23, "Pd3": 0.18, "Pd4": 0.22, "Pd5": 0.32, "Pd6": 0.07, "Pd7": 0.14}, "spin_polarisation_at_fermi_level_percent": -49, "with_spin_orbit": {"sizes_of_spin_moments_μB": {"Pd": {"from": 0.06, "to": 0.27}}, "net_spin_moment_μB_per_formula_unit": 2.08}, "without_it_on_the_same_k_points": {"sizes_of_spin_moments_μB": {"Pd": {"from": 0.07, "to": 0.3}}, "net_spin_moment_μB_per_formula_unit": 2.4}, "list_of_orders": [{"order": "parallel spins", "energy_meV_per_magnetic_atom": 0}, {"order": "spins opposed in all of the Pd4–Pd4 pairs at 4.53 Å (0.2 μB on only 3/4 of the Pd)", "energy_meV_per_magnetic_atom": 1.2}, {"order": "no moments", "energy_meV_per_magnetic_atom": 6.0}]}, "structure": {"cell": {"a": 9.119, "b": 5.621, "c": 9.552}, "sites": [["Pd", "2a", 0, 0, 0], ["Pd", "2a", 0, 0, 0.4988], ["Pd", "4c", 0.2445, 0, 0.6691], ["Pd", "4c", 0.2514, 0, 0.1714], ["Pd", "4d", 0, 0.2484, 0.2497], ["Pd", "4e", 0.5, 0.2486, 0.5945], ["Pd", "8f", 0.251, 0.2458, 0.4202], ["Cu", "2b", 0.5, 0, 0.342], ["Bi", "2b", 0.5, 0, 0.8436]], "relaxed_in": "r²SCAN", "starting_structure": "a calculated one from the Alexandria database"}, "ground_state": {"method": "r²SCAN", "program": "dft", "energy_above_hull_meV_per_atom": 40}, "notes_on_the_results": {"notes": ["By their coarse meshes of k-points, the list's energies can be several meV off.", "The polarisation is averaged over about 0.1 eV, and is negative since it favours the minority spin.", "The magnetic order is undecided, since the lowest states are too close to rank with confidence. One of them has opposed spins and no net moment, and the values are for another. DFT often gives a metal weak moments that the real one lacks, so this one's may not be real.", "This is the lowest state found from 41 collinear starts. The list's distances and energies, per magnetic atom, are from rougher runs with fewer k-points, on the structure relaxed from parallel spins. The atoms that count as magnetic here are 4/7 of the Pd."]}}